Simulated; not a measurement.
{"property": "capture of carriers at a defect's level", "host": "α-quartz SiO₂", "formula": "SiO2", "space_group": "P3_221", "defect": "N on a site of O next to P on a site of Si", "symbol": "N_O–P_Si", "level": "(-1/-2)", "method": "Every value is calculated by DFT, and not measured, in our plane-wave PAW DFT code. Each is under its method's name: the screened hybrid HSE06; DD-r²SCAN, which is r²SCAN with a share of 1/ε∞ = 0.417 of unscreened exact exchange; the middle-range hybrid HISS; or plain r²SCAN, whose gap is too narrow. The cell has 144 sites, on r²SCAN's lattice, with one mean-value k-point and smooth cutoffs centred on 510 eV (HSE06 and HISS) and 540 eV (DD-r²SCAN and r²SCAN). Each charge's start came from a search of many sites, shapes and spins in r²SCAN and HSE06, on an earlier build. HSE06 relaxed those starts. To find two states that a downhill path joins, one charge's structure is then given the other charge and relaxed. Each method relaxed both states at those spins, and followed each along the line through the minima, with closed shells kept unpolarised. Lower electronic states were searched for at both minima's structures, and not at the other points. The points take a looser SCF tolerance than the default, which moved a test's energy by under 0.2 meV. Where the carrier leaves its orbital on the defect, the difference of the two curves is extended as a straight line. Levels have Kumagai and Oba's correction (Phys. Rev. B 89, 195205), and count from that method's own band edges. The ions beyond the cell are added, as a second vibration that a point charge displaces, to the relaxation energies, Huang–Rhys factors, light, barriers and cross-sections. Cross-sections follow Alkauskas, Yan and Van de Walle (Phys. Rev. B 90, 075202), on each method's anharmonic curves. All take HSE06's electron–phonon coupling with the bands within 26 meV of the edge, uncorrected for the cell's charge, and a point charge's Sommerfeld factor at HSE06's harmonic mean mass. That analysis is by our own code. There is no spin–orbit coupling, dispersion term, vibrational entropy or narrowing of the gap by vibrations.", "lab_check": {"result": "This kind missed most of the marks that were set before it was compared with measurements. Only its levels passed. The figures are HSE06's, mostly for Si, Ge and GaN, and no gate oxide or silicon nitride was checked.", "levels": "Passed in HSE06 and DD-r²SCAN, and missed in the other two. 55 of 57 were found, and missed by 0.13 eV on average (10% of the gap), and by up to 0.67. DD-r²SCAN's missed by 0.13, HISS's by 0.18 and r²SCAN's by 0.28. Differences within a host missed by 0.14 eV, which is 90% of their mean size, though those over 0.2 eV had the right sign in 93% of pairs. The only three in oxides (Ga₂O₃ and ZnO) were all about 0.4 eV too shallow (34 to 71% of their depth). HSE06's gaps of GaN and AlN are 8% too narrow, and the other hybrids' 5 to 16% too wide. Oxides' gaps may be further off.", "relaxation_energies": "Missed. 20 were too large by 0.17 eV on average (53% of the measured mean), as an offset and not a factor, and the other hybrids' were larger still. In GaN about 0.07 eV of that comes from how the measured ones are defined. Changes within a host were good to 28%, and those over 0.1 eV had the right sign in 96% of pairs. Ten phonon energies were 37% too low, largely as they leave out the ions beyond the cell.", "light": "Missed. All 16 energies were too low, by 0.45 eV on average (17%; DD-r²SCAN's missed by 12% and HISS's by 11%) and by up to 1.3 in ZnO, though changes over 0.2 eV within a host all had the right sign. Ten widths in GaN were within 11% on average, but their order was unreliable.", "cross_sections": "Missed badly. 30 of 44 got a value. The 16 that release under three times their relaxation energy were off by a median factor of 10, and by up to 10⁵. The other 14 were off by a median factor of about 6,000, and by up to 10¹⁰ or more, nearly all too low, as were all 7 at attractive centres.", "barriers": "Missed. The cross-sections' own had a value for only 11, which missed by 0.02 eV on average, or as much as their size. Of the 16 classical barriers on the curves, 8 were under 0.1 eV, and the rest were 0.12 to 2.3 eV. So a high barrier or a small cross-section here doesn't show that the real capture is slow."}, "known_error": "A random sample, of 69 levels of 25 defects, was repeated in HSE06 in a cell about twice as large, at one k-point. In gaps over 2 eV the levels moved by 0.3% of the gap on average, the relaxation energies by 1.5% of their mean and the barriers by 5% of theirs. In narrower gaps those were 1.3%, 7% and 27%, the last mostly in a few cases. Cross-sections typically moved under twofold, but at worst by over 10⁵ (in Ge). By the later, fuller set of those repeats, about one in nine distances between the minima, and one in seven Huang–Rhys factors, moved by 10% or more. Searching 26 crossings in all coordinates changed their barriers by about 20% of their mean, and lowered 5 by over 0.1 eV. In a small cell, VASP's HSE06 repeated 172 sums of the two relaxation energies to 0.3% of their mean in the wider gaps, and to 0.5% in the narrower. In one more it ended in another electronic state, and was 55% higher. A barrier that rests on an extended curve is rough. Searching 61 defects again, with three times the random moves, found a lower state at 7 of their 183 stable charges (4%).", "definitions": "Q is the mass-weighted distance along the straight line from the higher charge's minimum (x = 0) to the lower's (x = 1). A charge's relaxation energy is its energy at the other's structure above its own minimum. Its phonon energy is from the cell's curvature along Q about that minimum, and its Huang–Rhys factor counts the phonons in its relaxation. A barrier on the curves is the least classical energy at which the two states meet, with the carrier at its band's edge. Tunnelling or a crossing off the line can make a real activation energy far lower, and a repulsive centre's field adds to it. Marcus's is (released − λ)²/4λ, for the mean relaxation energy λ, where the two are within twofold. A capture is inverted if it releases more than the final charge's relaxation energy. Light's energies are vertical ones, between the level and that band's edge. They're given where they lie in the gap and both charges keep the carrier on the defect, and don't show that it glows. A width is at half height, for a Gaussian. It takes one vibration along the line for all those in the cell, and so is narrower than they would give wherever soft and stiff ones both take part. A cross-section is for direct capture by many phonons alone, into one final structure, and is the coefficient over √(3kT/m), with the density-of-states mass. It leaves out capture through excited or hydrogen-like states, other vibrations, Auger capture and light, so a real one can be far larger. The carrier is taken to be in its band, though many oxides trap holes by themselves. A host's atom between the sites, with an empty site beside it, has sometimes just swung aside by about 1 Å, with its bonds whole. A small v is a vacancy.", "notes_with_values_in_HSE06_unless_they_name_another_method": ["Some of these results are doubtful; see the notes after them."], "band_gap_eV": {"HSE06": 7.82, "DD-r²SCAN": 10.58, "HISS": 8.97, "r²SCAN": 6.61}, "level_above_valence_band_eV": {"HSE06": 6.9, "DD-r²SCAN": 8.89, "HISS": 7.76, "r²SCAN": 6.01}, "distance_between_the_minima_u½Å": {"HSE06": 5.43, "DD-r²SCAN": 6.36, "HISS": 5.9, "r²SCAN": 5.2}, "longest_move_of_an_atom_Å": {"HSE06": 0.62, "DD-r²SCAN": 0.71, "HISS": 0.68, "r²SCAN": 0.59}, "part_of_each_relaxation_energy_from_ions_beyond_the_cell_eV": 0.33, "states": [{"charge": -1, "net_spin_μB": 1, "structure_in_HSE06": "One P lies on a 4-fold site of Si, with 1 N at 1.56 Å and 3 O at 1.64 to 1.79 Å. One N lies on a 2-fold site of O, with 1 P at 1.56 Å and 1 Si at 1.63 Å. Those two atoms are 1.56 Å apart.", "relaxation_energy_eV": {"HSE06": 2.12, "DD-r²SCAN": 2.38, "HISS": 2.33, "r²SCAN": 1.98}, "phonon_energy_meV": {"HSE06": 35, "DD-r²SCAN": 37, "HISS": 37, "r²SCAN": 33}, "Huang_Rhys_factor": {"HSE06": 54.0, "DD-r²SCAN": 58.0, "HISS": 57.0, "r²SCAN": 53.0}}, {"charge": -2, "net_spin_μB": 0, "structure_in_HSE06": "One P lies 0.35 Å from a 4-fold site of Si, with 1 N at 1.59 Å and 2 O at 1.71 to 1.72 Å. One N lies 0.36 Å from a 2-fold site of O, with 1 P at 1.59 Å and 1 Si at 1.63 Å. Those two atoms are 1.59 Å apart.", "relaxation_is_a_rough_one_from_an_extended_curve_in": "r²SCAN", "relaxation_energy_eV": {"HSE06": 2.14, "DD-r²SCAN": 2.46, "HISS": 2.43, "r²SCAN": 2.01}, "phonon_energy_meV": {"HSE06": 22, "DD-r²SCAN": 21, "HISS": 22, "r²SCAN": 23}, "Huang_Rhys_factor": {"HSE06": 84.0, "DD-r²SCAN": 100.0, "HISS": 100.0, "r²SCAN": 77.0}}], "electron_capture": {"reaction": "N_O–P_Si(-1) + e⁻ → N_O–P_Si(-2)", "centre": "repulsive", "energy_released_eV": {"HSE06": 0.93, "DD-r²SCAN": 1.69, "HISS": 1.22, "r²SCAN": 0.59}, "Marcus's_barrier_eV": {"HSE06": 0.17, "DD-r²SCAN": 0.06, "HISS": 0.14, "r²SCAN": 0.25}, "absorbed_light_that_frees_the_carrier_eV": {"HSE06": 3.05, "DD-r²SCAN": 4.08, "HISS": 3.54, "r²SCAN": 2.58}, "doubts_on_the_cross_section": "A point charge overstates the repulsion of so heavy or weakly screened a carrier.", "direct_multiphonon_cross_section_at_300_K_cm²": {"HSE06": 2.8e-22, "DD-r²SCAN": 6.5e-20, "HISS": 7.7e-22, "r²SCAN": 1.2e-23}, "its_range_among_the_hybrids_in_decades": 2.4, "in_HSE06": {"coupling_eV_per_u½Å": 0.032, "coupling_taken_at": "N_O–P_Si(-2)", "Sommerfeld_factor_at_300_K": 3.5e-05, "coefficient_at_300_K_cm³_per_s": 4.6e-15, "cross_section_cm²": {"150 K": "under 1e-24", "450 K": 1e-20}, "its_activation_energy_near_300_K_eV": 0.26}}, "hole_capture": {"reaction": "N_O–P_Si(-2) + h⁺ → N_O–P_Si(-1)", "centre": "attractive", "energy_released_eV": {"HSE06": 6.9, "DD-r²SCAN": 8.89, "HISS": 7.76, "r²SCAN": 6.01}, "barrier_rests_on_an_extended_curve_in": "HSE06", "barrier_on_the_curves_eV": {"HSE06": "over 2.5", "DD-r²SCAN": "not found, as the level stops moving", "HISS": "not found, as the level stops moving", "r²SCAN": "over 2.5"}, "Marcus's_barrier_eV": {"HSE06": "over 2.5", "DD-r²SCAN": "over 2.5", "HISS": "over 2.5", "r²SCAN": 2.02}, "emitted_light_eV": {"HSE06": 4.78, "DD-r²SCAN": 6.5, "HISS": 5.43, "r²SCAN": 4.03}, "its_width_at_0_K_eV": {"HSE06": 0.59, "DD-r²SCAN": 0.57, "HISS": 0.59, "r²SCAN": 0.59}, "doubts_on_the_cross_section": "In HSE06 the capture releases over three times its relaxation energy, where one vibration gives far too little, and other routes usually take over. An attractive centre often captures much faster through its hydrogen-like states.", "direct_multiphonon_cross_section_at_300_K_cm²": {"HSE06": "under 1e-24", "r²SCAN": "under 1e-24"}, "in_HSE06": {"coupling_eV_per_u½Å": 0.0084, "coupling_taken_at": "N_O–P_Si(-1)", "Sommerfeld_factor_at_300_K": 130.0}}, "agreement_between_methods": {"the_level_lies": {"in the gap's upper half": "HSE06, DD-r²SCAN, HISS and r²SCAN"}, "the_lower_barrier_on_the_curves_is": {"the electron's": "HSE06 and r²SCAN"}, "the_electron's_capture_is": {"not inverted": "HSE06, DD-r²SCAN, HISS and r²SCAN"}, "the_hole's_capture_is": {"inverted": "HSE06, DD-r²SCAN, HISS and r²SCAN"}, "range_of_λ_among_the_hybrids_as_percent_of_its_mean": 13}, "atoms_in_HSE06": {"orbital_that_takes_the_carrier": "By Löwdin's projections at x = 0.5 and one k-point, which can make like atoms differ, it has 47% on P1 (mostly p), 21% on O3 (mostly p), 12% on O2 (mostly p) and 8% on N1 (mostly p), and 1% on the half of the atoms that is furthest from the defect.", "bonds_and_near_distances_that_change_most_Å_from_-1_to_-2": ["O2–O3 3.37 → 4.23", "O3–P1 1.792 → 2.591", "O1–P1 1.645 → 1.716", "Si2–O3 1.602 → 1.546", "O4–Si2 1.631 → 1.677", "Si2–O5 1.631 → 1.668", "P1–N1 1.558 → 1.595"], "columns": "atom | place at x = 0, in Å from the defect's middle | move to x = 1, in Å | moments at x = 0 and 1, in μB | Bader charges likewise", "nearest_atoms": ["P1 | -0.73 -0.08 -0.26 | 0.06 0.20 -0.12 | 0.45 0.00 | 2.94 2.26", "N1 | 0.73 0.08 0.26 | 0.13 0.08 -0.20 | 0.05 0.00 | -2.24 -2.24", "Si1 | 1.70 -0.42 1.46 | -0.03 0.03 -0.11 | 0.01 0.00 | 3.31 3.29", "O1 | -0.79 -1.33 -1.32 | 0.04 0.08 -0.08 | 0.02 0.00 | -1.64 -1.62", "O2 | -0.77 1.13 -1.47 | 0.12 0.11 -0.20 | 0.17 0.00 | -1.59 -1.62", "O3 | -1.60 -1.00 1.01 | -0.04 -0.36 0.51 | 0.19 0.00 | -1.55 -1.60", "Si2 | -3.04 -0.56 1.56 | 0.02 -0.12 0.11 | 0.03 0.00 | 3.33 3.30", "O4 | -4.08 -0.05 0.41 | 0.12 -0.06 -0.01 | 0.01 0.00 | -1.68 -1.68", "O5 | -3.00 0.62 2.69 | -0.07 -0.01 0.04 | 0.00 0.00 | -1.68 -1.68", "O6 | -3.68 -1.88 2.27 | -0.40 0.11 0.03 | 0.00 0.00 | -1.68 -1.69", "O7 | -5.55 -1.33 4.04 | -0.19 -0.15 0.24 | 0.00 0.00 | -1.68 -1.68"]}, "curves_in_HSE06": {"columns": "x | Q in u½Å | the cell's energy in eV above its own minimum, of N_O–P_Si(-1) | of N_O–P_Si(-2). Brackets mark a point that the curve leaves out, as one charge's electrons are changing their state there or before it, and a dash one that wasn't obtained.", "points": ["-0.56 | -3.07 | 2.652 | (4.850)", "-0.45 | -2.45 | 1.456 | (3.782)", "-0.33 | -1.78 | 0.647 | (3.026)", "-0.21 | -1.16 | 0.237 | (2.535)", "0.00 | 0.00 | 0.000 | 1.803", "0.17 | 0.90 | 0.092 | 1.278", "0.33 | 1.81 | 0.316 | 0.812", "0.50 | 2.71 | 0.620 | 0.447", "0.67 | 3.62 | 0.975 | 0.194", "0.83 | 4.52 | 1.367 | 0.048", "1.00 | 5.43 | 1.788 | 0.000", "1.28 | 6.97 | 2.579 | 0.138", "1.59 | 8.65 | 3.584 | 0.613", "1.89 | 10.23 | 4.762 | 1.423", "2.17 | 11.80 | (6.231) | 2.624"]}, "host_crystal": {"primitive_cell_Å": ["4.9192 0.0000 0.0000", "-2.4596 4.2602 0.0000", "0.0000 0.0000 5.4160"], "supercell_matrix": [[-2, 1, 0], [-2, -3, 0], [2, 1, 2]], "nearest_image_Å": 13, "means_over_directions_in_r²SCAN": {"optical_permittivity": 2.4, "static_permittivity": 4.5, "mean_longitudinal_optical_phonon_meV": 124}, "masses_of_one_band_and_valley_in_HSE06": {"electron": {"density_of_states": 0.49, "harmonic_mean": 0.49}, "hole": {"density_of_states": 4.2, "harmonic_mean": 3.0}}}, "notes_on_the_results": {"notes_with_values_in_HSE06_unless_they_name_another_method": ["N_O–P_Si(-1) is never the lowest charge (a negative U), by at least 0.97 eV: 0 and -2 are equal at 7.23 eV from the valence band's edge.", "This N_O–P_Si(-2) lies 0.63 eV above the lowest that was found at that charge, and so is metastable. The level between the two charges' lowest states is at 6.26 eV from the valence band's edge.", "In the search for starts this pair at -2 lay above its separated parts at every Fermi level, so there it isn't bound, and would last only while they can't move.", "In HSE06, DD-r²SCAN and HISS an atom moves by over 0.6 Å, so one straight vibration describes the change only roughly.", "In DD-r²SCAN and HISS the level stops moving along the line before it reaches the valence band. An excited state, which an extended curve may follow, or other motions could still take it there, so this doesn't show that holes are captured slowly.", "A level that involves a strongly relaxed state can depend on the cell. "]}, "run_times": ["HSE06 relaxation and search for lower electronic states in our DFT code, 4 runs (144 atoms): 19 to 29 s each on one H100.", "HSE06 in our DFT code: both charges' relaxations, the points of both curves, and the searches for lower electronic states (144 atoms): 174 s on one H100.", "HSE06 relaxation of the perfect supercell, and band edges in the primitive cell, in our DFT code (144 atoms): 15 s on one H200.", "HSE06 electron–phonon couplings with the band edges in our DFT code (144 atoms): 110 s on one H100.", "DD-r²SCAN in our DFT code: both charges' relaxations, the points of both curves, and the searches for lower electronic states (144 atoms): 238 s on one H100.", "DD-r²SCAN relaxation of the perfect supercell, and band edges in the primitive cell, in our DFT code (144 atoms): 14 s on one H200.", "HISS in our DFT code: both charges' relaxations, the points of both curves, and the searches for lower electronic states (144 atoms): 221 s on one H100.", "HISS relaxation of the perfect supercell, and band edges in the primitive cell, in our DFT code (144 atoms): 24 s on one H200.", "r²SCAN in our DFT code: both charges' relaxations, the points of both curves, and the searches for lower electronic states (144 atoms): 827 s on 32 vCPUs (AMD EPYC 9755).", "r²SCAN relaxation of the perfect supercell, and band edges in the primitive cell, in our DFT code (144 atoms): 10 s on 32 vCPUs (AMD EPYC)."]}